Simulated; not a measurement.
{"reaction": "[Co(C₃H₄N₂)(H₂O)₅]³⁺ + C₃H₄N₂ ⇌ [Co(C₃H₄N₂)₂(H₂O)₄]³⁺ + H₂O", "what": "Binding of C₃H₄N₂, to give Co(III) with 2 × imidazole, at a net charge of +3", "ligand": {"name": "imidazole", "as_a_neutral_molecule": "C₃H₄N₂", "SMILES_without_its_movable_protons,_and_with_its_donors_numbered": "c1c[n-:1]c[n:2]1"}, "about": "An equilibrium in water at 25 °C and infinite dilution, of the sort that decides what wet etches, cleans and polishes dissolve and keep in solution. A complex here has one central atom, and is given in its lowest form found, with whatever number of bound waters that has. Ions and ligands are crossed to fill series, so many of these species would really precipitate, polymerise or react further, or form too slowly to be seen, and none of that is considered.", "series": ["Binding of C₃H₄N₂, to give M(III) with 2 × imidazole, at a net charge of +3", "Binding of L, with a charge of 0, to give Co(III) with 2 × L, at a net charge of +3", "Binding of C₃H₄N₂, to give Co(III) with n × imidazole, at a net charge of +3"], "method": {"solvent": "There are two models of the water, both inside a continuum. The fuller one gives each solute 12 explicit outer waters, beyond any that are bound to its centre. The other has no outer waters. The continuum has no hydrogen bonds, and hydrates small or highly charged ions too weakly, so without outer waters a reaction that neutralises charge is often too favourable by many powers of ten.", "structures": "The learned potential OrbMol-v2, with a cheap continuum and corrections from DFT, searched the number of bound waters, the donors, the protons' places, the shape and the conformation. The lowest forms were then relaxed in B3LYP-D4 by PySCF, in C-PCM water with SMD's radii, with def2-SVP on H to F, def2-TZVP on heavier atoms (less the main groups' f functions), and diffuse functions on N, chalcogens and halogens. They were ranked by their free energy in ωB97M-V, the main method, less 8 kJ/mol for each bound water, which is our estimate of its gain from outer waters. The lowest was given outer waters, as were any close second and any likely form with one or two more bound waters, which may last only among outer ones. The lowest of those was then taken, by that method and the potential's vibrations, or by DFT's own where those were in doubt. It's used in every method. The model with no outer waters uses the form from which that cluster was begun, which needn't be its own lowest. Except under its clusters, a species is described below as it is with no outer waters.", "outer_waters": "The learned potential searched about 250 arrangements of the outer waters on that form, and B3LYP-D4 relaxed the whole of the likeliest cluster in which the solute keeps its protons and ligands. Its vibrations are from one-sided differences of DFT's forces, less the potential's estimate of their anharmonic error. A solute X has the chemical potential of X(H₂O)₁₂, less that of (H₂O)₁₂ at a twelfth of the liquid's concentration. One minimum so stands for the liquid's many arrangements. Bound waters may come off as it relaxes, which leaves more than 12 outer ones, and those further ones are subtracted at water's own chemical potential. The solute's conformation isn't searched again among the waters, so it may keep an inner hydrogen bond that they would really open. A free ligand, or an ion with only water's ligands, usually has the mean of two or three independent searches. Any CCSD(T) value with outer waters is ωB97M-V's, plus what CCSD(T) changes in the reaction without them, in which each proton is for this counted as H₃O⁺ less H₂O. There is none if a species has another form among the waters.", "free_energies": "All methods share the terms for nuclear motion: a rigid rotor with B3LYP-D4's unscaled harmonic vibrations, from differences of its forces, with Grimme's free-rotor entropy for modes under about 100 cm⁻¹. Small imaginary wavenumbers, which waters' nearly free turns often give, count as real. The terms include the spin's multiplicity and the symmetry number, which for a complex and its clusters is that of its donors on the nearest ideal polyhedron, halved if it's chiral and its ligand isn't. A linear complex has the whole molecule's, if that is larger. Other forms, conformers and orbital degeneracy aren't counted. Solutes are at 1 mol/L, and water is the pure liquid.", "stand_ins": "So it searched again, with a closed-shell element standing in for the centre, for the forms of [Co(C₃H₄N₂)(H₂O)₅]³⁺, and for the forms of [Co(C₃H₄N₂)₂(H₂O)₄]³⁺. DFT relaxed both results with the real element, and the second was taken if it was clearly lower or a new form.", "energies": "Final energies are single points by PySCF, in the def2-TZVPD basis with density fitting, in SMD's continuum of water at 25 °C, with SMD18's radii for Br and I and at least 2 Å for each metal. Elements past Kr have def2's scalar-relativistic core potentials, and there is no other relativity, no spin–orbit coupling and no counterpoise correction. The second continuum is C-PCM, with 1.2 times the van der Waals radii (1.32 Å for H, and at least 2.4 Å for metals) and no surface tensions. The values in a vacuum are on the same structures. There most ions with two or more negative charges don't bind their last electrons, which only the basis holds in.", "water": "With outer waters, a water molecule's chemical potential is the step from (H₂O)₁₂ to (H₂O)₁₃, by the means of about 16 searches of each. Without them, it's that of one molecule in the continuum, at 55.34 mol/L.", "properties": "Charges, spins and Wiberg's bond orders are of ωB97M-V's orbitals in SMD, in intrinsic atomic orbitals that are built on the free atoms' Hartree–Fock orbitals. The frontier levels are that calculation's too, where the lowest empty one is often a diffuse state, and the dipole is about the centre of mass.", "tests": "Of 464 species that were searched again with twice the starts, 13 came out over 14 kJ/mol lower with outer waters, which is 2.5 powers of ten in a constant, and 13 as much higher. The largest fall was 25 kJ/mol. Of 925 searches of outer waters on ions that had several, 1 ended over 25 kJ/mol above their middle one, or the lower of two. Such a stray is left out, but wouldn't be noticed in a complex with a ligand, which nearly always has only one. In 189 reactions with no outer waters, ωB97M-V/def2-QZVPPD was 2.9 kJ/mol from the main method on average (4.2% of their free energies' mean size). In 189 reactions with no outer waters, ωB97M-V by Psi4 was 0.9 kJ/mol from the main method on average (1.3% of their free energies' mean size).", "runs": "The runs below include those on rival forms, whose warnings needn't apply to the forms that are used."}, "free_energy's_parts_kJ_per_mol": {"ωB97M-V energy in a vacuum": -260.7, "ωB97M-V SMD solvation": 181.1, "B3LYP-D4 nuclear motion, with spin and symmetry": 20.3, "total with no outer waters": -59.3, "ωB97M-V change to the model with outer waters": 44.2, "total with 12 outer waters": -15.0}, "species": [{"species": "[Co(C₃H₄N₂)(H₂O)₅]³⁺", "spin": "singlet", "spins_tried": ["singlet", "quintet"], "coordination_number": 6, "shape": "octahedral", "opposite_each_other": ["H₂O and H₂O", "H₂O and H₂O", "H₂O and ring N of C₃H₄N₂"], "bonds_to_the_centre": [{"donor": "ring N of C₃H₄N₂", "B3LYP-D4_lengths_Å": [1.9], "ωB97M-V_bond_orders": [0.51]}, {"donor": "H₂O", "B3LYP-D4_lengths_Å": [1.916, 1.918, 1.919, 1.922, 1.954], "ωB97M-V_bond_orders": [0.36, 0.35, 0.35, 0.35, 0.28]}], "ωB97M-V_charges_e": {"Co": 1.49, "C₃H₄N₂": 0.37, "H₂O, on average": 0.23}, "the_ligands'_movable_protons_are_on": {"ring N": 1}, "most_positive_proton": {"on": "O", "ωB97M-V_charge_e": 0.459, "B3LYP-D4_bond_length_Å": 0.976}, "ωB97M-V_levels_eV": {"highest filled": -9.731, "lowest empty": -1.366}, "ωB97M-V_dipole_D": 10.45, "ωB97M-V_SMD_solvation_energy_kJ_per_mol": -1854.8, "B3LYP-D4_zero_point_energy_kJ_per_mol": 541.0, "symmetry_number": 4, "searched": {"relaxations by the learned potential": 528, "constitutions ranked by DFT": 14, "forms that DFT began to relax": 18}, "other_forms": [{"form": "[Co(C₃H₄N₂)(H₂O)₅]³⁺", "spin": "quintet", "shape": "octahedral", "donors": {"ring N of C₃H₄N₂": 1, "H₂O": 5}, "the_ligands'_movable_protons_are_on": {"ring N": 1}}, {"form": "[Co(C₃H₄N₂)(H₂O)₅]³⁺", "spin": "singlet", "shape": "octahedral", "donors": {"ring N of C₃H₄N₂": 1, "H₂O": 5}, "the_ligands'_movable_protons_are_on": {"ring N": 1}}], "forms_compared_with_outer_waters": {"about": "Each is from its own search, and as DFT left it. Their free energies are by ωB97M-V and B3LYP-D4's vibrations, since the learned potential's were in doubt here.", "forms": [{"form": "[Co(C₃H₄N₂)(H₂O)₅]³⁺", "spin": "singlet", "shape": "octahedral", "donors": {"ring N of C₃H₄N₂": 1, "H₂O": 5}, "the_ligands'_movable_protons_are_on": {"ring N": 1}, "free_energy_kJ_per_mol": 0}, {"form": "[Co(C₃H₄N₂)(H₂O)₅]³⁺", "spin": "quintet", "shape": "octahedral", "donors": {"ring N of C₃H₄N₂": 1, "H₂O": 5}, "the_ligands'_movable_protons_are_on": {"ring N": 1}, "free_energy_kJ_per_mol": 62}]}, "its_clusters_with_outer_waters": [{"hydrogen_bonds_given_to_the_outer_waters": 10, "hydrogen_bonds_taken_from_them": 0, "ωB97M-V_charge_on_them_e": 0.9, "B3LYP-D4_bonds_to_the_centre_Å": {"ring N of C₃H₄N₂": [1.915], "H₂O": [1.915, 1.916, 1.922, 1.924, 1.926]}, "ωB97M-V_chemical_potential_less_that_with_no_outer_waters_kJ_per_mol": -109.6}]}, {"species": "C₃H₄N₂", "spin": "singlet", "the_ligands'_movable_protons_are_on": {"ring N": 1}, "most_positive_proton": {"on": "N", "ωB97M-V_charge_e": 0.364, "B3LYP-D4_bond_length_Å": 1.018}, "ωB97M-V_most_negative_donor's_charge_e": -0.49, "ωB97M-V_levels_eV": {"highest filled": -8.855, "lowest empty": 1.302}, "ωB97M-V_dipole_D": 5.42, "ωB97M-V_SMD_solvation_energy_kJ_per_mol": -39.2, "B3LYP-D4_zero_point_energy_kJ_per_mol": 186.9, "symmetry_number": 1, "searched": {"relaxations by the learned potential": 132, "constitutions ranked by DFT": 1, "forms that DFT began to relax": 1}, "its_clusters_with_outer_waters": [{"hydrogen_bonds_given_to_the_outer_waters": 1, "hydrogen_bonds_taken_from_them": 1, "ωB97M-V_charge_on_them_e": -0.06, "ωB97M-V_chemical_potential_less_that_with_no_outer_waters_kJ_per_mol": 12.3}, {"hydrogen_bonds_given_to_the_outer_waters": 1, "hydrogen_bonds_taken_from_them": 2, "ωB97M-V_charge_on_them_e": -0.07, "ωB97M-V_chemical_potential_less_that_with_no_outer_waters_kJ_per_mol": 14.3}, {"hydrogen_bonds_given_to_the_outer_waters": 1, "hydrogen_bonds_taken_from_them": 2, "ωB97M-V_charge_on_them_e": -0.08, "ωB97M-V_chemical_potential_less_that_with_no_outer_waters_kJ_per_mol": 11.4}]}, {"species": "[Co(C₃H₄N₂)₂(H₂O)₄]³⁺", "spin": "singlet", "spins_tried": ["singlet", "quintet"], "coordination_number": 6, "shape": "octahedral", "opposite_each_other": ["H₂O and H₂O", "H₂O and ring N of C₃H₄N₂", "H₂O and ring N of C₃H₄N₂"], "bonds_to_the_centre": [{"donor": "ring N of C₃H₄N₂", "B3LYP-D4_lengths_Å": [1.898, 1.898], "ωB97M-V_bond_orders": [0.5, 0.5]}, {"donor": "H₂O", "B3LYP-D4_lengths_Å": [1.929, 1.929, 1.966, 1.966], "ωB97M-V_bond_orders": [0.34, 0.34, 0.28, 0.28]}], "ωB97M-V_charges_e": {"Co": 1.43, "C₃H₄N₂, on average": 0.36, "H₂O, on average": 0.21}, "the_ligands'_movable_protons_are_on": {"ring N": 2}, "most_positive_proton": {"on": "O", "ωB97M-V_charge_e": 0.455, "B3LYP-D4_bond_length_Å": 0.975}, "ωB97M-V_levels_eV": {"highest filled": -9.666, "lowest empty": -1.021}, "ωB97M-V_dipole_D": 10.68, "ωB97M-V_SMD_solvation_energy_kJ_per_mol": -1682.1, "B3LYP-D4_zero_point_energy_kJ_per_mol": 669.5, "symmetry_number": 2, "searched": {"relaxations by the learned potential": 660, "constitutions ranked by DFT": 19, "forms that DFT began to relax": 25}, "other_forms": [{"form": "[Co(C₃H₄N₂)₂(H₂O)₄]³⁺", "spin": "quintet", "shape": "octahedral", "donors": {"ring N of C₃H₄N₂": 2, "H₂O": 4}, "the_ligands'_movable_protons_are_on": {"ring N": 2}}], "B3LYP-D4_harmonic_wavenumbers_cm⁻¹": "44 46 65 76 114 122 134 155 199 210 224 237 248 251 265 274 286 310 312 338 386 431 447 459 509 596 615 622 624 655 661 663 684 690 706 751 756 790 813 864 866 871 893 896 928 929 944 970 976 1083 1084 1104 1107 1145 1146 1219 1221 1291 1292 1378 1380 1464 1464 1551 1554 1589 1591 1599 1618 1627 1734 3286 3286 3296 3296 3304 3304 3585 3586 3686 3691 3704 3708 3757 3758 3770 3771", "B3LYP-D4_atoms_Å": "Co 0.000 0.000 0.000; C -1.047 3.705 1.316; C -0.614 2.424 1.527; N -0.515 1.802 0.295; C -0.884 2.677 -0.640; N -1.207 3.835 -0.046; H -1.252 4.519 2.006; H -0.375 1.915 2.455; H -0.920 2.502 -1.712; C -3.315 -0.816 2.218; C -2.694 -0.261 1.131; N -1.346 -0.561 1.216; C -1.150 -1.271 2.326; N -2.327 -1.440 2.945; H -4.355 -0.816 2.530; H -3.108 0.323 0.316; H -0.201 -1.660 2.686; O 1.340 0.597 -1.309; O 0.573 -1.866 -0.232; O 1.281 0.135 1.436; O -1.251 -0.152 -1.461; H 1.932 0.850 1.306; H 0.971 -2.076 -1.097; H -1.609 -1.052 -1.572; H 1.761 1.446 -1.084; H -1.518 4.674 -0.536; H -2.457 -1.954 3.817; H -0.139 -2.519 -0.111; H 2.076 -0.022 -1.465; H -0.817 0.066 -2.307; H 1.800 -0.687 1.507", "its_clusters_with_outer_waters": [{"hydrogen_bonds_given_to_the_outer_waters": 8, "hydrogen_bonds_taken_from_them": 1, "ωB97M-V_charge_on_them_e": 0.66, "B3LYP-D4_bonds_to_the_centre_Å": {"ring N of C₃H₄N₂": [1.909, 1.91], "H₂O": [1.921, 1.941, 1.95, 1.961]}, "ωB97M-V_chemical_potential_less_that_with_no_outer_waters_kJ_per_mol": -61.7}], "the_first_cluster's_B3LYP-D4_atoms_Å": "Co 0.000 0.000 0.000; C -0.073 3.760 1.596; C -0.054 2.396 1.709; N -0.009 1.859 0.436; C -0.011 2.869 -0.430; N -0.046 4.028 0.245; H -0.106 4.546 2.345; H -0.066 1.775 2.599; H 0.006 2.786 -1.511; C -3.428 -0.136 2.226; C -2.674 0.374 1.203; N -1.457 -0.279 1.203; C -1.465 -1.160 2.197; N -2.647 -1.095 2.832; H -4.432 0.098 2.570; H -2.914 1.150 0.484; H -0.656 -1.832 2.468; O 1.452 0.232 -1.280; O -0.019 -1.928 -0.357; O 1.266 -0.316 1.410; O -1.291 0.341 -1.409; H 1.901 0.450 1.518; H 0.757 -2.233 -0.895; H -1.795 -0.480 -1.636; H 2.132 0.959 -1.099; H -0.053 4.952 -0.184; H -2.913 -1.669 3.631; H -0.842 -2.195 -0.835; H 1.949 -0.613 -1.435; H -0.868 0.679 -2.249; H 1.867 -1.104 1.257; O 2.387 -2.253 -1.449; H 2.834 -2.395 -0.573; H 2.826 -2.804 -2.113; O -2.410 -2.107 -1.619; H -3.199 -2.260 -1.075; H -2.567 -2.576 -2.454; O 3.818 3.786 -5.260; H 4.334 2.986 -5.447; H 3.371 3.985 -6.098; O 3.340 -4.265 2.842; H 2.771 -4.165 3.622; H 3.073 -5.114 2.454; O 5.083 -0.237 1.208; H 5.818 -0.249 1.840; H 4.476 0.482 1.508; O 3.174 2.161 -1.026; H 2.864 2.720 -1.787; H 4.041 1.756 -1.274; O 0.153 1.332 -3.451; H 0.850 0.818 -2.999; H 0.069 0.956 -4.361; O 3.141 -2.174 1.082; H 3.213 -2.924 1.721; H 3.934 -1.599 1.209; O 2.070 3.494 -3.118; H 2.662 3.568 -3.902; H 1.383 2.843 -3.369; O 3.099 1.606 1.610; H 3.087 2.036 0.720; H 2.978 2.311 2.263; O 5.520 0.787 -1.343; H 5.450 0.069 -1.990; H 5.454 0.346 -0.463; O -0.131 0.406 -6.021; H 0.681 0.034 -6.401; H -0.792 -0.297 -6.124"}], "run_times": ["a search by a learned potential (OrbMol-v2, with a cheap continuum), with single points and forces by B3LYP-D4 in C-PCM water in PySCF, 2 runs (25 to 28 atoms): 388 to 1,059 s each on 8 vCPUs (Intel Xeon).", "relaxation of the likeliest forms by B3LYP-D4 in C-PCM water, in PySCF, 2 runs (25 atoms): 743 to 1,603 s each on 8 vCPUs (AMD EPYC, Intel Xeon).", "a search by a learned potential (OrbMol-v2, with a cheap continuum and a closed-shell stand-in for the centre), with single points and forces by B3LYP-D4 in C-PCM water in PySCF (25 atoms): 741 s on 8 vCPUs (AMD EPYC).", "relaxation of the likeliest forms by B3LYP-D4 in C-PCM water, in PySCF, 4 runs (25 to 31 atoms): 1,414 to 5,228 s each on 16 vCPUs (AMD EPYC).", "a search by a learned potential (OrbMol-v2, with a cheap continuum), with single points by B3LYP-D4 in C-PCM water in PySCF, 2 runs (3 to 9 atoms): 18 to 55 s each on 8 vCPUs (AMD EPYC).", "relaxation of the likeliest forms by B3LYP-D4 in C-PCM water, in PySCF, 2 runs (3 to 9 atoms): 17 to 33 s each on 4 vCPUs (AMD EPYC).", "vibrations by B3LYP-D4 in C-PCM water, in PySCF, 2 runs (3 to 9 atoms): 5 to 77 s each on 4 vCPUs (AMD EPYC).", "def2-TZVPD single points in PySCF, in four functionals in SMD water, and in ωB97M-V also in C-PCM and a vacuum, 9 runs (3 to 25 atoms): 11 to 3,295 s each on 4 vCPUs (AMD EPYC).", "def2-TZVPD single points in PySCF, with no result: 5,106 s on 4 vCPUs (AMD EPYC).", "vibrations by B3LYP-D4 in C-PCM water, in PySCF, 4 runs (25 to 31 atoms): 747 to 2,150 s each on 16 vCPUs (AMD EPYC, Intel Xeon).", "a search of outer waters by a learned potential (OrbMol-v2, with a cheap continuum), 6 runs (45 to 67 atoms): 758 to 1,929 s each on 32 vCPUs (AMD EPYC, Intel Xeon).", "relaxation with outer waters by B3LYP-D4 in C-PCM water, in PySCF, 3 runs (61 to 67 atoms): 1,267 to 3,636 s each on 32 vCPUs (AMD EPYC, Intel Xeon).", "def2-TZVPD single points in PySCF, in three functionals in SMD water, 3 runs (61 to 67 atoms): 1,668 to 4,128 s each on 32 vCPUs (AMD EPYC, Intel Xeon).", "vibrations with outer waters by B3LYP-D4 in C-PCM water, in PySCF, 15 runs (45 to 67 atoms): 1,220 to 5,854 s each on 32 vCPUs (AMD EPYC, Intel Xeon).", "relaxation with outer waters by B3LYP-D4 in C-PCM water, in PySCF, 3 runs (45 atoms): 362 to 389 s each on 16 vCPUs (AMD EPYC, Intel Xeon).", "def2-TZVPD single points in PySCF, in three functionals in SMD water, 3 runs (45 atoms): 519 to 800 s each on 16 vCPUs (AMD EPYC, Intel Xeon).", "a search by a learned potential (OrbMol-v2, with a cheap continuum), with single points and forces by B3LYP-D4 in C-PCM water in PySCF, 2 runs (31 to 34 atoms): 474 to 1,953 s each on 16 vCPUs (AMD EPYC, Intel Xeon).", "a search by a learned potential (OrbMol-v2, with a cheap continuum and a closed-shell stand-in for the centre), with single points and forces by B3LYP-D4 in C-PCM water in PySCF (31 atoms): 772 s on 16 vCPUs (Intel Xeon).", "def2-TZVPD single points in PySCF, in four functionals in SMD water, and in ωB97M-V also in C-PCM and a vacuum, 5 runs (31 atoms): 1,327 to 1,929 s each on 8 vCPUs (AMD EPYC, Intel Xeon).", "vibrations by B3LYP-D4 in C-PCM water, in PySCF (31 atoms): 1,234 s on 32 vCPUs (Intel Xeon)."]}